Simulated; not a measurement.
{"formula": "CaHf(SO4)3", "space_group": "R3c", "property": "relaxed structure and formation energy", "method": {"name": "r²SCAN", "program": "dft", "known_error": "On oxides and halides in our tests, it missed measured formation enthalpies by 0.07 eV per atom and volumes by 1% on average. Its competing phases and elements may have used any of our builds. Put on one zero, their energies agreed within 0.13 meV per atom in nine of ten, but about one magnetic run in fifty ended in another state."}, "notes": ["The values with spin–orbit coupling rest on a further run, with no atom moved. All the others leave it out.", "The hull is built from a list of measured and predicted phases of these elements, in the same method. Most of those were relaxed by a learned potential and then loosely by DFT, which in a few left the potential's cell as it was.", "In our tests the cohesive energies of 22 transition metals missed by 0.4 eV per atom on average, and a compound carries its elements' errors in proportion.", "A label such as O1 counts that element's sites, in the structure's order.", "Our list of phases has no other structure of this formula, so none was compared.", "The relaxed crystal is itself among the listed phases, one from the Materials Project.", "The gap in r²SCAN is typically 20 to 30% too narrow, by our tests."], "values": {"formation_energy_eV_per_atom": -2.176, "energy_above_hull_meV_per_atom": 0, "cohesive_energy_eV_per_atom": 5.2, "band_gap_eV": 5.43, "gap_is_direct": false, "least_direct_gap_eV": 5.46, "density_g_per_cm3": 3.09, "volume_Å3_per_atom": 16.0, "magnetic_order": "none", "formation_energy_with_spin_orbit_eV_per_atom": -2.175, "band_gap_with_spin_orbit_eV": 5.35, "least_direct_gap_with_spin_orbit_eV": 5.35, "dimensions_of_bonding": 3, "is_polar": true, "nearest_neighbours_Å": {"S–O": 1.44, "Hf–O": 2.06, "Ca–O": 2.29}, "neighbours": {"Ca": "6 O at 2.29 Å [CaO₆ octahedron, angles 79 to 106°]", "Hf": "6 O (3 at 2.06 and 3 at 2.08 Å) [HfO₆ octahedron]", "S": "4 O at 1.44 to 1.51 Å", "O1 and O3": "1 S at 1.44 to 1.45 Å and 1 Ca at 2.29 Å", "O2 and O4": "1 S at 1.50 to 1.51 Å and 1 Hf at 2.06 to 2.08 Å (S–O–Hf 148 to 149°)"}, "lowest_mixture_of_other_formulas": [{"formula": "Hf(SO4)2", "space_group": "Pnma", "share_of_atoms": 0.647, "formation_energy_eV_per_atom": -2.056, "structure_is_by_analogy": true}, {"formula": "CaSO4", "space_group": "Cmcm", "share_of_atoms": 0.353, "formation_energy_eV_per_atom": -2.392, "structure_is_from": "the Materials Project"}], "energy_above_that_mixture_meV_per_atom": -1}, "structure": {"cell": {"a": 8.948, "c": 23.542}, "sites": [["Ca", "6a", 0, 0, -0.0015], ["Hf", "6a", 0, 0, 0.2103], ["S", "18b", 0.0702, 0.3718, 0.2763], ["O", "18b", 0.0279, 0.207, 0.5617], ["O", "18b", 0.0786, 0.2126, 0.2616], ["O", "18b", 0.0914, 0.4363, 0.6277], ["O", "18b", 0.194, 0.452, 0.3253]], "relaxed_in": "r²SCAN", "before_relaxation": {"source": "a calculated one from the Materials Project", "space_group": "R3c", "cell": {"a": 9.115, "c": 22.952}, "sites": [["Ca", "6a", 0, 0, 0], ["Hf", "6a", 0, 0, 0.2142], ["S", "18b", 0.056, 0.371, 0.2763], ["O", "18b", 0.0122, 0.2046, 0.5583], ["O", "18b", 0.0509, 0.2029, 0.2684], ["O", "18b", 0.1181, 0.4475, 0.6208], ["O", "18b", 0.1702, 0.4576, 0.3286]]}}, "notes_on_the_results": {"notes": ["DFT reaches this structure both by itself and after a learned potential has taken the relaxation's first steps. No distortion of lower symmetry was looked for, except any that an order of spins or orbitals brings, so the crystal may be unstable against one.", "Through its 6 O, Ca shares corners with 6 S. Through its 6 O, Hf shares corners with 6 S. Through its 4 O, S shares corners with 2 Ca and 2 Hf.", "The formation energy is relative to fcc Ca, hcp Hf, orthorhombic S₈ and O₂ molecules.", "No moments survive from a start with parallel spins.", "The band gap is indirect, from Γ to the zone-boundary point k = (0, 0.5, 1). The least direct gap lies at Γ. Here k is in the reciprocal axes of the conventional cell."]}, "run_times": {"relaxation_and_ground_state": ["The learned potential PET-MAD, first guess at the structure, which DFT may not use (34 atoms): 26 s on 4 vCPUs (AMD EPYC).", "r²SCAN single point, 3 runs (34 atoms, 16 k-points): from 26 s to 30 s (spin-polarised) on 4 vCPUs (AMD EPYC), summing to 84 s.", "r²SCAN single point (34 atoms, 108 k-points): 22 s on 16 vCPUs (AMD EPYC).", "r²SCAN relaxation, 2 runs (34 atoms, 16 k-points): 15 s (6 steps) and 20 s (8 steps) on 16 vCPUs (AMD EPYC).", "r²SCAN single point with band energies, 2 runs (34 atoms, 16 k-points): 19 s (bands at 20 k-points) and 23 s (bands at 28 k-points) on 16 vCPUs (AMD EPYC).", "r²SCAN+SOC single point with band energies (34 atoms, 16 k-points, bands at 8 k-points): 32 s on 16 vCPUs (AMD EPYC).", "Together these used 42 vCPU-minutes."]}}